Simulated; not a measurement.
{"formula": "ZrW2O8", "space_group": "P2_13", "property": "shifts of the vibrations at Γ with pressure", "method": {"name": "harmonic modes at Γ, from force constants by perturbation theory in r²SCAN, in cells with 2% less and more volume, with the shape and atoms relaxed", "program": "The DFT code, with our own scripts for the modes and their slopes", "known_error": "In our tests on 14 insulators without moments, half of 62 measured slopes, all under 10 cm⁻¹ per GPa, were met within 0.4, and nine in ten within 1.1."}, "notes": ["A Grüneisen parameter is −d ln ν/d ln V, and a slope is that times the frequency over the bulk modulus, both at zero pressure and 0 K.", "Under 50 cm⁻¹ neither a Grüneisen parameter nor a slope counts as a value, since a small error in the forces can change them much.", "In our tests, two codes' Grüneisen parameters differed by up to 0.15 for lines above 170 cm⁻¹, and mostly by up to 0.4 for those from 90 to 150, and none under 90 was compared. For a line near 90 cm⁻¹ that pressure softens fast, they were −5.9 and −4.4.", "Polar modes are taken at their transverse frequencies.", "The values leave out spin–orbit coupling.", "The remaining notes are on the crystal's structure and ground state.", "In a wide-gap oxide of Ti, V, Nb, Ta, Mo or W, the gap in r²SCAN is typically 0 to 15% below the measured edge of absorption, by our tests."], "caution": "The crystal's structure or ground state is in some doubt; see the notes after the results.", "values": {"highest_mode_slope_cm-1_per_GPa": 6.4, "highest_mode_gruneisen_parameter": 0.62, "least_gruneisen_parameter_of_modes_from_50_cm-1": -8.5, "modes": [{"frequency_cm-1": 39, "symmetry": "T", "allowed_in": "Raman and infrared", "gruneisen_parameter": null, "slope_cm-1_per_GPa": null, "kinetic_energy_and_motion": "W 56%, O 27%, Zr 16%; shifts WO₄ groups"}, {"frequency_cm-1": 42, "symmetry": "E", "allowed_in": "Raman", "gruneisen_parameter": null, "slope_cm-1_per_GPa": null, "kinetic_energy_and_motion": "W 53%, O 32%, Zr 15%; shifts WO₄ groups"}, {"frequency_cm-1": 54, "symmetry": "A", "allowed_in": "Raman", "gruneisen_parameter": -2.0, "slope_cm-1_per_GPa": -1.1, "kinetic_energy_and_motion": "W 75%, O 22%; shifts WO₄ groups"}, {"frequency_cm-1": 63, "symmetry": "T", "allowed_in": "Raman and infrared", "gruneisen_parameter": -5.0, "slope_cm-1_per_GPa": -3.1, "kinetic_energy_and_motion": "W 62%, O 34%; shifts WO₄ groups"}, {"frequency_cm-1": 68, "symmetry": "T", "allowed_in": "Raman and infrared", "gruneisen_parameter": -8.5, "slope_cm-1_per_GPa": -5.8, "kinetic_energy_and_motion": "O 67%, W 30%"}, {"frequency_cm-1": 73, "symmetry": "A", "allowed_in": "Raman", "gruneisen_parameter": 3.3, "slope_cm-1_per_GPa": 2.4, "kinetic_energy_and_motion": "W 74%, O 25%; shifts WO₄ groups"}, {"frequency_cm-1": 75, "symmetry": "T", "allowed_in": "Raman and infrared", "gruneisen_parameter": -7.9, "slope_cm-1_per_GPa": -5.9, "kinetic_energy_and_motion": "O 66%, W 30%; turns WO₄ groups"}, {"frequency_cm-1": 92, "symmetry": "T", "allowed_in": "Raman and infrared", "gruneisen_parameter": 2.5, "slope_cm-1_per_GPa": 2.3, "kinetic_energy_and_motion": "W 74%, O 26%; shifts WO₄ groups"}, {"frequency_cm-1": 96, "symmetry": "E", "allowed_in": "Raman", "gruneisen_parameter": -4.1, "slope_cm-1_per_GPa": -3.9, "kinetic_energy_and_motion": "O 57%, W 39%; shifts WO₄ groups"}, {"frequency_cm-1": 101, "symmetry": "T", "allowed_in": "Raman and infrared", "gruneisen_parameter": -6.0, "slope_cm-1_per_GPa": -6.1, "kinetic_energy_and_motion": "O 72%, W 24%; turns WO₄ groups"}, {"frequency_cm-1": 129, "symmetry": "A", "allowed_in": "Raman", "gruneisen_parameter": -2.4, "slope_cm-1_per_GPa": -3.1, "kinetic_energy_and_motion": "O 77%, Zr 17%; turns WO₄ groups"}, {"frequency_cm-1": 130, "symmetry": "T", "allowed_in": "Raman and infrared", "gruneisen_parameter": -3.8, "slope_cm-1_per_GPa": -5.0, "kinetic_energy_and_motion": "O 86%; turns WO₄ groups"}, {"frequency_cm-1": 144, "symmetry": "E", "allowed_in": "Raman", "gruneisen_parameter": -2.5, "slope_cm-1_per_GPa": -3.7, "kinetic_energy_and_motion": "O 87%; turns WO₄ groups"}, {"frequency_cm-1": 162, "symmetry": "T", "allowed_in": "Raman and infrared", "gruneisen_parameter": -2.6, "slope_cm-1_per_GPa": -4.2, "kinetic_energy_and_motion": "O 93%; turns WO₄ groups"}, {"frequency_cm-1": 170, "symmetry": "E", "allowed_in": "Raman", "gruneisen_parameter": 1.33, "slope_cm-1_per_GPa": 2.3, "kinetic_energy_and_motion": "O 49%, W 38%"}, {"frequency_cm-1": 174, "symmetry": "T", "allowed_in": "Raman and infrared", "gruneisen_parameter": 0.28, "slope_cm-1_per_GPa": 0.5, "kinetic_energy_and_motion": "O 59%, W 30%"}, {"frequency_cm-1": 180, "symmetry": "T", "allowed_in": "Raman and infrared", "gruneisen_parameter": 0.15, "slope_cm-1_per_GPa": 0.3, "kinetic_energy_and_motion": "O 62%, W 24%"}, {"frequency_cm-1": 191, "symmetry": "T", "allowed_in": "Raman and infrared", "gruneisen_parameter": 1.09, "slope_cm-1_per_GPa": 2.1, "kinetic_energy_and_motion": "O 54%, Zr 29%, W 17%"}, {"frequency_cm-1": 208, "symmetry": "A", "allowed_in": "Raman", "gruneisen_parameter": -1.43, "slope_cm-1_per_GPa": -3.0, "kinetic_energy_and_motion": "O 98%; turns WO₄ groups"}, {"frequency_cm-1": 229, "symmetry": "T", "allowed_in": "Raman and infrared", "gruneisen_parameter": 0.71, "slope_cm-1_per_GPa": 1.6, "kinetic_energy_and_motion": "O 55%, Zr 40%"}, {"frequency_cm-1": 237, "symmetry": "E", "allowed_in": "Raman", "gruneisen_parameter": 0.81, "slope_cm-1_per_GPa": 1.9, "kinetic_energy_and_motion": "O 51%, Zr 46%"}, {"frequency_cm-1": 239, "symmetry": "T", "allowed_in": "Raman and infrared", "gruneisen_parameter": -0.04, "slope_cm-1_per_GPa": -0.1, "kinetic_energy_and_motion": "O 47%, Zr 46%"}, {"frequency_cm-1": 243, "symmetry": "A", "allowed_in": "Raman", "gruneisen_parameter": -0.78, "slope_cm-1_per_GPa": -1.9, "kinetic_energy_and_motion": "Zr 53%, O 42%"}, {"frequency_cm-1": 260, "symmetry": "T", "allowed_in": "Raman and infrared", "gruneisen_parameter": 0.16, "slope_cm-1_per_GPa": 0.4, "kinetic_energy_and_motion": "O 50%, Zr 45%"}, {"frequency_cm-1": 286, "symmetry": "E", "allowed_in": "Raman", "gruneisen_parameter": -0.67, "slope_cm-1_per_GPa": -1.9, "kinetic_energy_and_motion": "O 83%, W 16%; bends WO₄ groups"}, {"frequency_cm-1": 289, "symmetry": "A", "allowed_in": "Raman", "gruneisen_parameter": 0.1, "slope_cm-1_per_GPa": 0.3, "kinetic_energy_and_motion": "O 73%, Zr 16%; bends WO₄ groups"}, {"frequency_cm-1": 290, "symmetry": "T", "allowed_in": "Raman and infrared", "gruneisen_parameter": -0.02, "slope_cm-1_per_GPa": -0.1, "kinetic_energy_and_motion": "O 66%, W 25%; bends WO₄ groups"}, {"frequency_cm-1": 299, "symmetry": "T", "allowed_in": "Raman and infrared", "gruneisen_parameter": -0.22, "slope_cm-1_per_GPa": -0.7, "kinetic_energy_and_motion": "O 84%; bends WO₄ groups"}, {"frequency_cm-1": 300, "symmetry": "T", "allowed_in": "Raman and infrared", "gruneisen_parameter": -0.26, "slope_cm-1_per_GPa": -0.8, "kinetic_energy_and_motion": "O 78%; bends WO₄ groups"}, {"frequency_cm-1": 305, "symmetry": "T", "allowed_in": "Raman and infrared", "gruneisen_parameter": -0.07, "slope_cm-1_per_GPa": -0.2, "kinetic_energy_and_motion": "O 74%, W 15%; bends WO₄ groups"}, {"frequency_cm-1": 309, "symmetry": "E", "allowed_in": "Raman", "gruneisen_parameter": -0.18, "slope_cm-1_per_GPa": -0.6, "kinetic_energy_and_motion": "O 88%; bends WO₄ groups"}, {"frequency_cm-1": 318, "symmetry": "T", "allowed_in": "Raman and infrared", "gruneisen_parameter": -0.33, "slope_cm-1_per_GPa": -1.1, "kinetic_energy_and_motion": "O 84%; bends WO₄ groups"}, {"frequency_cm-1": 332, "symmetry": "E", "allowed_in": "Raman", "gruneisen_parameter": -0.05, "slope_cm-1_per_GPa": -0.2, "kinetic_energy_and_motion": "O 79%, W 16%; bends WO₄ groups"}, {"frequency_cm-1": 333, "symmetry": "T", "allowed_in": "Raman and infrared", "gruneisen_parameter": -0.16, "slope_cm-1_per_GPa": -0.5, "kinetic_energy_and_motion": "O 87%; bends WO₄ groups"}, {"frequency_cm-1": 339, "symmetry": "T", "allowed_in": "Raman and infrared", "gruneisen_parameter": -0.38, "slope_cm-1_per_GPa": -1.3, "kinetic_energy_and_motion": "O 89%; bends WO₄ groups"}, {"frequency_cm-1": 352, "symmetry": "A", "allowed_in": "Raman", "gruneisen_parameter": 0.6, "slope_cm-1_per_GPa": 2.1, "kinetic_energy_and_motion": "O 83%; bends WO₄ groups"}, {"frequency_cm-1": 359, "symmetry": "T", "allowed_in": "Raman and infrared", "gruneisen_parameter": 0.67, "slope_cm-1_per_GPa": 2.4, "kinetic_energy_and_motion": "O 89%; bends WO₄ groups"}, {"frequency_cm-1": 383, "symmetry": "T", "allowed_in": "Raman and infrared", "gruneisen_parameter": 0.75, "slope_cm-1_per_GPa": 2.9, "kinetic_energy_and_motion": "O 95%; bends WO₄ groups"}, {"frequency_cm-1": 385, "symmetry": "E", "allowed_in": "Raman", "gruneisen_parameter": 0.8, "slope_cm-1_per_GPa": 3.1, "kinetic_energy_and_motion": "O 97%; bends WO₄ groups"}, {"frequency_cm-1": 391, "symmetry": "T", "allowed_in": "Raman and infrared", "gruneisen_parameter": 0.75, "slope_cm-1_per_GPa": 3.0, "kinetic_energy_and_motion": "O 95%; bends WO₄ groups"}, {"frequency_cm-1": 733, "symmetry": "T", "allowed_in": "Raman and infrared", "gruneisen_parameter": 1.43, "slope_cm-1_per_GPa": 10.5, "kinetic_energy_and_motion": "O 89%; stretches W–O antisymmetrically"}, {"frequency_cm-1": 737, "symmetry": "E", "allowed_in": "Raman", "gruneisen_parameter": 1.43, "slope_cm-1_per_GPa": 10.6, "kinetic_energy_and_motion": "O 89%; stretches W–O antisymmetrically"}, {"frequency_cm-1": 754, "symmetry": "T", "allowed_in": "Raman and infrared", "gruneisen_parameter": 1.37, "slope_cm-1_per_GPa": 10.3, "kinetic_energy_and_motion": "O 88%; stretches W–O antisymmetrically"}, {"frequency_cm-1": 794, "symmetry": "E", "allowed_in": "Raman", "gruneisen_parameter": 1.34, "slope_cm-1_per_GPa": 10.7, "kinetic_energy_and_motion": "O 89%; stretches W–O antisymmetrically"}, {"frequency_cm-1": 795, "symmetry": "T", "allowed_in": "Raman and infrared", "gruneisen_parameter": 1.34, "slope_cm-1_per_GPa": 10.7, "kinetic_energy_and_motion": "O 90%; stretches W–O antisymmetrically"}, {"frequency_cm-1": 863, "symmetry": "A", "allowed_in": "Raman", "gruneisen_parameter": 0.88, "slope_cm-1_per_GPa": 7.6, "kinetic_energy_and_motion": "O 92%; stretches W–O"}, {"frequency_cm-1": 870, "symmetry": "T", "allowed_in": "Raman and infrared", "gruneisen_parameter": 0.84, "slope_cm-1_per_GPa": 7.3, "kinetic_energy_and_motion": "O 91%; stretches W–O"}, {"frequency_cm-1": 908, "symmetry": "T", "allowed_in": "Raman and infrared", "gruneisen_parameter": 0.61, "slope_cm-1_per_GPa": 5.5, "kinetic_energy_and_motion": "O 92%; stretches W–O antisymmetrically"}, {"frequency_cm-1": 937, "symmetry": "A", "allowed_in": "Raman", "gruneisen_parameter": 0.25, "slope_cm-1_per_GPa": 2.4, "kinetic_energy_and_motion": "O 92%; stretches W–O antisymmetrically"}, {"frequency_cm-1": 1002, "symmetry": "T", "allowed_in": "Raman and infrared", "gruneisen_parameter": 0.77, "slope_cm-1_per_GPa": 7.8, "kinetic_energy_and_motion": "O 93%; stretches W–O antisymmetrically"}, {"frequency_cm-1": 1017, "symmetry": "T", "allowed_in": "Raman and infrared", "gruneisen_parameter": 0.66, "slope_cm-1_per_GPa": 6.7, "kinetic_energy_and_motion": "O 98%; stretches W–O"}, {"frequency_cm-1": 1034, "symmetry": "A", "allowed_in": "Raman", "gruneisen_parameter": 0.63, "slope_cm-1_per_GPa": 6.6, "kinetic_energy_and_motion": "O 98%; stretches W–O"}, {"frequency_cm-1": 1036, "symmetry": "A", "allowed_in": "Raman", "gruneisen_parameter": 0.71, "slope_cm-1_per_GPa": 7.3, "kinetic_energy_and_motion": "O 98%; stretches W–O symmetrically"}, {"frequency_cm-1": 1036, "symmetry": "T", "allowed_in": "Raman and infrared", "gruneisen_parameter": 0.62, "slope_cm-1_per_GPa": 6.4, "kinetic_energy_and_motion": "O 97%; stretches W–O"}], "bulk_modulus_GPa": 100}, "measured": ["The measured highest Raman-active phonon that isn't an LO mode is 1030 cm⁻¹, at 298 K, by Raman scattering (Weck et al., 2017).", "A measured frequency includes anharmonicity, which a harmonic one leaves out, and a mode that the measurement doesn't see can lie higher.", "Measured: bulk modulus 104.3 GPa (0 K, resonant ultrasound).", "Measured: bulk modulus 74.5 GPa (alpha, cubic, 300 K, resonant ultrasound)."], "structure": {"cell": {"a": 9.21}, "sites": [["Zr", "4a", 0.2516, 0.2516, 0.2516], ["W", "4a", 0.5914, 0.5914, 0.5914], ["W", "4a", 0.8497, 0.8497, 0.8497], ["O", "4a", 0.484, 0.484, 0.484], ["O", "4a", 0.7409, 0.7409, 0.7409], ["O", "12b", 0.036, 0.8064, 0.8166], ["O", "12b", 0.0442, 0.3036, 0.188]], "relaxed_in": "r²SCAN", "starting_structure": "a measured one from the Crystallography Open Database"}, "ground_state": {"method": "r²SCAN", "program": "dft", "energy_above_hull_meV_per_atom": 47, "magnetic_order": "none"}, "notes_on_the_results": {"notes": ["A separate calculation of its harmonic spectrum, by frozen waves, found no imaginary mode at its own wavevectors.", "The remaining notes are on the crystal's structure and ground state.", "Another structure of this formula, one built by analogy with a form of ZrMo₂O₈, in space group C2/m, lies 5 meV per atom below the crystal."]}, "run_times": {"this_property": ["r²SCAN relaxation in a fixed cell, 3 runs (44 atoms, 54 k-points): from 37 s (3 steps) to 67 s (6 steps) on 16 vCPUs (AMD EPYC), summing to 2.8 min.", "r²SCAN DFPT Γ-point phonons with their ground state, 3 runs (44 atoms, 3×3×3 k-mesh): 3.0 to 4.2 min each on 16 vCPUs (AMD EPYC), summing to 11 min.", "Together these used 3.7 vCPU-hours."]}}